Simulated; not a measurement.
{"formula": "Ta2Rh2Au", "space_group": "P4/mbm", "property": "optical response and colour of a metal", "method": {"name": "r²SCAN", "program": "dft", "known_error": "In our tests on 21 metals, its reflectance near 633 nm missed the measured one by 4 percentage points in the median, but by 19 to 28 in copper, TiN and AuAl₂, and in an earlier test by 38 in VN."}, "notes": ["The spectrum is that of independent particles, without local fields or spin–orbit coupling. The free electrons' damping isn't calculated, but taken as 0.1 eV. The transitions between bands are smeared by 0.1 eV, and their lifetimes, which would smooth peaks and dips, are left out.", "A reflectance is a flat surface's at normal incidence, and the colour is that of its mirror reflection in daylight. They and ε are means over polarisations. The film is free-standing and has that mean ε, and the sunlight is AM1.5G. The sphere is far smaller than the wavelength, and a value for a range is a mean over photon energy.", "r²SCAN puts the filled d bands of Au too high, so any transitions from them begin too low, in a true metal by some tenths of an eV.", "The lowest plasmon is taken as the first energy at which ε₁ rises through zero with an ε₂ under 2, or under 5 if that zero is sharp. The strongest peak of energy loss can lie far higher. Over 8 eV ε₁ often grazes zero, so the plasmon can be many eV wide, and another zero could have counted. Its energy hasn't been tested against measurement."], "values": {"unscreened_plasma_energy_of_free_electrons_eV": 3.88, "least_unscreened_plasma_energy_over_polarisations_eV": 3.69, "polarisation_of_plasmon_and_onset": "along c", "lowest_plasmon_eV": 11.28, "interband_onset_eV": null, "reflectance_percent": {"450 nm": 50, "550 nm": 50, "633 nm": 48, "650 nm": 49}, "permittivity_at_633_nm": {"ε1": 5.4, "ε2": 18}, "interband_ε2": {"0.5 eV": 67, "0.75 eV": 43, "1 eV": 35, "1.25 eV": 29, "1.5 eV": 26, "2 eV": 18, "3 eV": 20, "5 eV": 16}, "colour_CIELAB": {"L*": 75, "a*": 0, "b*": -1, "C*": 1}, "sunlight_absorbed_by_an_opaque_piece_percent": 44, "daylight_through_a_10_nm_film_percent": 23, "width_of_hyperbolic_range_eV": 0.0, "absorption_of_a_small_sphere_in_water_um2_per_um3": {"400 to 700 nm": 11, "700 to 1350 nm": 5.1}, "mean_interband_ε2_from_800_to_2500_nm": 37}, "structure": {"cell": {"a": 7.471, "c": 2.948}, "sites": [["Ta", "4g", 0.1671, 0.6671, 0], ["Rh", "4h", 0.369, 0.869, 0.5], ["Au", "2b", 0, 0, 0.5]], "relaxed_in": "r²SCAN", "starting_structure": "a calculated one from the Alexandria database"}, "ground_state": {"method": "r²SCAN", "program": "dft", "energy_above_hull_meV_per_atom": 84, "magnetic_order": "none"}, "notes_on_the_results": {"notes": ["The free electrons' plasma energy is 3.88 eV (3.7 across c and 4.2 along c). The plasmon is given for light polarised along c, where the crystal conducts best. That polarisation's ε₁ first rises through zero at 0.96 eV, but with an ε₂ of 42 that is too damped to count as a plasmon. The lowest zero that is sharp, or has little loss, is the plasmon at 11.28 eV.", "For light polarised along c, the ε₂ of the transitions between bands is already over 1 at 0.3 eV, the lowest energy that is looked at, so no onset is given. A clear window, in which it stays under 1 just above the plasmon, is looked for only where the plasmon lies under 5 eV.", "At 633 nm, depending on the polarisation, it reflects 45% across c and 53% along c, a contrast of 8 points.", "The absorption of a small sphere of it in water has no strong, clear peak between 0.5 and 5 eV, but rises to 32 μm² per μm³ by 5 eV. The sphere's plasmon needs ε₁ near −3.5 and a small ε₂.", "From 3.80 eV to 4.40 eV, ε₁ is negative for one polarisation and positive for another, and that is the widest of several such stretches. But to count as hyperbolic it has to be larger in size than ε₂ in both, and no such range is 0.05 eV wide. Within that stretch it comes nearest at 4.08 eV, where ε is 3.8 + 17i across c and −2.7 + 15i along c."]}, "run_times": {"this_property": ["r²SCAN single point with independent-particle optics (10 atoms, 352 k-points, 176-point k-mesh for the optics, 172 bands, k·p interpolation between the k-points): 1.7 min on 4 vCPUs (Intel Xeon)."]}}